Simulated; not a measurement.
{"formula": "BiIrO4", "space_group": "P2_1/c", "property": "orbital make-up of the electronic states", "method": {"name": "r²SCAN, with Löwdin's projections of the states", "program": "our DFT code", "known_error": "In our tests on 61 crystals, our DFT code and VASP agreed within 0.05 eV on a centre and 1 point on a share nine times in ten, but another choice of orbitals often changes a share by 10 to 60% of itself, and typically moves a centre by 0.1 eV, or by 0.3 for an early metal's d and 0.7 for a metal's p."}, "notes": ["Our DFT code projects the states on free atoms' orbitals, made orthogonal by Löwdin's method, and our own script averages over energy, so counts and shares are approximate.", "A shell's centre is the mean energy of the middle 80% of its filled states, over all its element's atoms, and its marks are the means around their 10% and 90% points. Its count includes its share of the bonds, so a formally empty shell has one too.", "What a shell has below the lowest energy that is counted, as in the 2s bands of N, O and F, is left out, so its count can be short.", "Energies are from the Fermi level, and states are counted down to −12 eV, or −17 for Bi 6s. A shell may have gaps between its marks, so its centre is a mean and needn't be a level. Weight in a distant band can pull a mark far out, and the centre too.", "Densities of states are of both spins, and are converged to about 5%, except beside narrow peaks and in dips. Those at the Fermi level are averaged over about 0.1 eV, so beside a steep edge they take in its tail.", "The rest of the states lies in shells that aren't named, such as most elements' outer s, or in no orbital, as between the atoms. Most metals' empty p shells aren't projected on, so their neighbours' counts and shares take in part of that weight.", "These states are calculated without spin–orbit coupling, which would split Bi 6p and Ir 5d.", "The remaining notes are on the crystal's structure and ground state.", "Without a U, r²SCAN can turn an insulating oxide or halide with moments into a metal.", "The magnetic orders were compared without spin–orbit coupling, which is strong on Ir, and can change which is lowest.", "r²SCAN can give a metal moments that are too large, or that the real one lacks, and can choose the wrong order."], "caution": "The crystal's structure or ground state is in some doubt; see the notes after the results.", "values": {"filled_shells": {"Bi 6s": {"electrons_per_atom": 1.7, "centre_eV": -9.13, "lower_mark_eV": -11.1, "upper_mark_eV": -1.8}, "Bi 6p": {"electrons_per_atom": 1.2, "centre_eV": -4.99, "lower_mark_eV": -7.4, "upper_mark_eV": -1.5}, "Ir 5d": {"electrons_per_atom": 6.5, "centre_eV": -4.15, "lower_mark_eV": -7.7, "upper_mark_eV": -0.5}, "O 2p": {"electrons_per_atom": 4.9, "centre_eV": -4.35, "lower_mark_eV": -7.6, "upper_mark_eV": -1.6}}, "states_at_the_fermi_level_per_eV_per_atom": 0.44, "mean_states_per_eV_per_atom_in_ranges_from_the_fermi_level": {"−1.5 to 0 eV": 0.44, "−0.3 to 0 eV": 0.37, "0 to 0.3 eV": 0.53, "0 to 1.5 eV": 0.22}, "shares_at_the_fermi_level_percent": {"Ir 5d": 46, "O 2p": 46, "Bi 6s": 3, "Bi 6p": 2, "the rest": 3}, "states_at_the_fermi_level_per_eV_per_atom_of_its_element": {"Bi 6s": 0.09, "Bi 6p": 0.064, "Ir 5d": 1.21, "O 2p": 0.3}}, "structure": {"cell": {"a": 7.541, "b": 5.465, "c": 7.455, "beta": 99.46}, "sites": [["Bi", "4e", 0.1668, 0.2228, 0.3864], ["Ir", "4e", 0.3383, 0.7321, 0.2013], ["O", "4e", 0.1145, 0.5384, 0.1836], ["O", "4e", 0.1897, 0.0113, 0.1268], ["O", "4e", 0.3381, 0.633, 0.9483], ["O", "4e", 0.4367, 0.092, 0.7993]], "relaxed_in": "r²SCAN", "starting_structure": "a calculated one from the Alexandria database"}, "ground_state": {"method": "r²SCAN", "program": "our DFT code", "energy_above_hull_meV_per_atom": 28, "magnetic_order": "antiferromagnetic", "kind_of_order_is_decided_in_this_method": false}, "notes_on_the_results": {"notes": ["Within 1.5 eV of the Fermi level the density of states, per eV and atom and averaged over about 0.1 eV, is highest (0.63) at −0.55 eV. It stays above half of that from −1.33 to +0.33 eV. Within 1.5 eV of the Fermi level it is lowest (0.000) at the upper end of that range.", "The remaining notes are on the crystal's structure and ground state.", "The magnetic order is undecided, since the lowest states are too close to rank with confidence.", "Spin–orbit coupling takes the ground state's largest spin moment from 0.40 to 0.19 μB."]}, "run_times": {"this_property": ["Our DFT code, r²SCAN single point with density of states (24 atoms, 175 k-points, 972-point k-mesh for the density of states, spin-polarised): 6.7 min on 16 vCPUs (Intel Xeon)."]}}